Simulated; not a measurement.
{"formula": "NiPdPt", "space_group": "Cmcm", "property": "plasma frequency and Fermi velocity", "method": {"name": "r²SCAN", "program": "The DFT code and BoltzTraP2 26.3.1", "known_error": "In our tests on 28 metals, its plasma frequencies missed the measured ones by 13% in the median and were mostly too high, most of all in the magnets Fe and FeSn, at 1.7 and 2.6 times the measured."}, "notes": ["BoltzTraP2 interpolated the bands from 432 irreducible k-points. The sums over the Fermi surface are at 300 K, without spin–orbit coupling. The plasma frequency is Drude's, unscreened. All electrons are taken to have one mean free path λ, which isn't calculated. Correlations that make electrons heavier are left out.", "These are the figures of the magnetic order that is given, and can change much with that order.", "The remaining notes are on the crystal's structure and ground state.", "r²SCAN can give a metal moments that are too large, or that the real one lacks, and can choose the wrong order."], "structure": {"cell": {"a": 2.706, "b": 15.435, "c": 3.99}, "sites": [["Ni", "4c", 0, 0.0455, 0.25], ["Pd", "4c", 0, 0.2058, 0.25], ["Pt", "4c", 0, 0.3924, 0.25]], "relaxed_in": "r²SCAN", "starting_structure": "a calculated one from the Alexandria database"}, "values": {"plasma_frequency_eV": 5.17, "rms_fermi_velocity_1e5_m_per_s": 4.21, "resistivity_times_mean_free_path_1e-16_ohm_m2": 9.93, "lowest_plasma_frequency_eV": 4.39, "highest_plasma_frequency_eV": 6.33, "resistivity_times_mean_free_path_along_best_axis_1e-16_ohm_m2": 6.69, "resistivity_times_mean_free_path_along_worst_axis_1e-16_ohm_m2": 14.7, "spin_polarisation_of_current_percent": 30}, "ground_state": {"method": "r²SCAN", "program": "dft", "energy_above_hull_meV_per_atom": 46, "magnetic_order": "ferromagnetic"}, "notes_on_the_results": {"notes": ["The plasma frequency is 6.33 eV along a, 4.56 along c and 4.39 along b, with a root mean square of 5.17.", "The resistivity times λ is 6.69 × 10⁻¹⁶ Ω m² along a, 11.8 along c and 14.7 along b, with a harmonic mean of 9.93.", "The mean plasma frequency is 4.17 eV for the majority spin and 3.05 eV for the minority spin, which add in squares. In these sums the two spins have 0.13 and 0.67 states per eV and atom, with root-mean-square velocities of 8.35 and 2.72 × 10⁵ m/s. With one relaxation time, the current's spin polarisation is 30%, in favour of the majority spin."]}, "run_times": {"this_property": ["r²SCAN single point with band energies, 3 runs (6 atoms, 1,188 k-points, spin-polarised): from 19 s (bands at 432 k-points) to 36 s (bands at 320 k-points) on 16 vCPUs (AMD EPYC), summing to 75 s.", "BoltzTraP2, band interpolation and Boltzmann transport, 2 runs (6 atoms, 22 bands): 53 s (432 irreducible k-points) and 56 s (186 irreducible k-points) on 4 vCPUs (AMD EPYC).", "Together these used 27 vCPU-minutes."]}}